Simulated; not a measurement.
{"formula": "Fe3Pt", "space_group": "Pm-3m", "property": "relaxed structure and ground state", "method": {"name": "PBE+D3", "program": "dft", "in_general": "The crystal is relaxed with density functional theory in a plane-wave PAW code, using PBE+D3, with spin. That is PBE, a GGA functional, with the D3(BJ) correction for dispersion forces. DFT starts from a learned potential's guess (PET-MAD or PET-OMat) where that lies near the starting structure, and from the starting structure too where the guess goes far. A few collinear magnetic orders are tried wherever a moment survives, and the relaxation keeps the starting symmetry unless such an order lowers it. All this is at 0 K, for perfectly ordered crystals, without zero-point energy, spin–orbit coupling or a Hubbard U."}, "values": {"volume_Å3_per_atom": 12.63, "density_g_per_cm3": 11.92, "formation_energy_eV_per_atom": -0.042, "band_gap_eV": 0.0, "magnetic_order": "ferromagnetic", "net_spin_moment_μB_per_formula_unit": 8.26, "largest_atomic_spin_moment_μB": 2.67}, "structure": {"cell": {"a": 3.697}, "sites": [["Fe", "3c", 0, 0.5, 0.5], ["Pt", "1a", 0, 0, 0]], "relaxed_in": "PBE+D3", "starting_structure": "a measured one from the Crystallography Open Database", "before_relaxation": {"space_group": "Pm-3m", "cell": {"a": 3.73}, "sites": [["Fe", "3c", 0, 0.5, 0.5], ["Pt", "1a", 0, 0, 0]]}}, "measured": ["Measured at an unlisted temperature: a = 3.730 Å (Buschow et al., Journal of Magnetism and Magnetic Materials 38, 1, 1983; COD 1523353). The relaxed volume is 2.6% smaller."], "notes_on_the_results": {"notes": ["Relaxed Fe₃Pt: space group Pm-3m, 4 atoms in the primitive cell, 12.63 Å³ per atom, 11.92 g/cm³", "Neighbours: Fe has 8 Fe at 2.61 Å and 4 Pt at 2.61 Å [cuboctahedron]. Pt has 12 Fe at 2.61 Å [cuboctahedron]. The shortest Pt–Pt distance is 3.70 Å.", "Formation energy: −0.042 eV per atom, from ferromagnetic bcc Fe (space group Im-3m) and fcc Pt (space group Fm-3m).", "Magnetism: ferromagnetic, with a net moment of 8.26 μB per formula unit (μ₀M = 1.905 T). The moments within atomic spheres, whose radii are about 0.4 of each atom's shortest bond and so grow with it, are Fe 2.67, Pt 0.39 μB.", "This is the lowest state found from nine collinear starts. On the structure relaxed from parallel spins, rougher runs with fewer k-points give the states these energies in meV per Fe, by the share of Fe–Fe pairs that are opposed: parallel, 0; 1/3 at 2.61 Å and 1/3 at 3.69 Å, +23; 2/3 at 2.61 Å and 1/3 at 3.69 Å, +47; 1/4 at 2.61 Å and half at 3.69 Å, +51. With each relaxed and with the full k-points, the best other state lies 16.7 meV per Fe higher. The list leaves out further states, from +56 up.", "Band gap (PBE+D3): none, so it is a metal. The density of states at the Fermi level, averaged over about 0.1 eV, is 1.10 per eV per atom. Its spin polarisation is 49%, in favour of the minority spin."]}, "run_times": {"this_calculation": ["PBE+D3 single point, 11 runs: from 4 s (4 atoms, 686 k-points, light settings) to 52 s (8 atoms, 432 k-points, spin-polarised, light settings) on 4 vCPUs (Intel Xeon), summing to 2.6 min.", "PBE+D3 single point (8 atoms, 2,744 k-points, spin-polarised): 12 s on 16 vCPUs (AMD EPYC).", "PBE+D3 relaxation, 4 runs (spin-polarised): from 10 s (4 atoms, 686 k-points, 5 steps) to 67 s (8 atoms, 384 k-points, 5 steps) on 4 vCPUs (Intel Xeon), summing to 2.3 min.", "PBE+D3 relaxation, 2 runs (spin-polarised): 12 s (4 atoms, 5,488 k-points, 5 steps) and 27 s (8 atoms, 350 k-points, 6 steps) on 16 vCPUs (Intel Xeon).", "PBE+D3 single point (4 atoms, 686 k-points, spin-polarised, light settings): 8 s on 4 vCPUs (Intel Xeon).", "PBE+D3 single point with band energies (4 atoms, 5,488 k-points, bands at 146 k-points, spin-polarised): 22 s on 4 vCPUs (Intel Xeon).", "s-dftd3, D3 dispersion energies at several volumes (4 atoms): 2 s on 4 vCPUs (AMD EPYC).", "Together these used 35 vCPU-minutes."]}}